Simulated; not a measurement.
{"formula": "K2HgCl4·H2O", "space_group": "Pbam", "property": "band gap under pressure", "method": {"name": "r²SCAN, from cells of slightly less and more volume with the shape and atoms relaxed, at 0 K", "program": "dft", "known_error": "In our tests of r²SCAN on nine mostly stiff crystals without moments, the gap's dE/d ln V was on average 1.0 eV from the measured one and its dE/dP 7 meV per GPa, though a soft crystal's error per GPa can be many times that."}, "notes": ["The slopes leave out spin–orbit coupling, which can change them.", "The remaining notes are on the crystal's structure and ground state.", "The gap in r²SCAN is typically 20 to 30% too narrow, by our tests."], "values": {"gap_slope_with_pressure_meV_per_GPa": -87.4, "gap_slope_with_log_volume_eV": 1.59, "least_direct_gap_slope_with_log_volume_eV": 1.59, "hydrostatic_bulk_modulus_GPa": 18.2}, "structure": {"cell": {"a": 8.25, "b": 11.718, "c": 8.847}, "sites": [["K", "4g", 0.0807, 0.3436, 0], ["K", "4h", 0.1028, 0.3068, 0.5], ["Hg", "4e", 0, 0, 0.2304], ["O", "4f", 0, 0.5, 0.2317], ["H", "8i", 0.0879, 0.5232, 0.2983], ["Cl", "4g", 0.2041, 0.0764, 0], ["Cl", "4h", 0.2494, 0.0602, 0.5], ["Cl", "8i", 0.1189, 0.8119, 0.2527]], "relaxed_in": "r²SCAN", "starting_structure": "a measured one from the Crystallography Open Database"}, "ground_state": {"method": "r²SCAN", "program": "dft", "energy_above_hull_meV_per_atom": 0, "band_gap_eV": 3.12, "band_gap_with_spin_orbit_eV": 3.1, "magnetic_order": "none"}, "notes_on_the_results": {"notes": ["With 2% less and more volume (steps of 0.02 in ln V), and the shape and atoms relaxed, the pressure changes by +0.39 and −0.34 GPa, which is a bulk modulus of 18.2 GPa. Each 1% of volume changes a by 0.35%, b by 0.22% and c by 0.43%.", "The r²SCAN gap changes by −31 meV when squeezed and by +33 meV when stretched, so dE/d ln V is 1.59 eV and dE/dP is −87.4 meV per GPa.", "The gap stays direct, so the least direct gap has nearly the same slope."]}, "run_times": {"this_property": ["r²SCAN relaxation in a fixed cell, 6 runs (40 atoms, 54 k-points): from 17 s (2 steps) to 1.8 min (6 steps) on 16 vCPUs, summing to 6.3 min.", "r²SCAN single point with band energies, 3 runs (40 atoms, 18 k-points, bands at 19 k-points): 9 to 57 s each on 16 vCPUs, summing to 94 s.", "Together these used 2.1 vCPU-hours."]}}